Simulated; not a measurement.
{"step": "BH2F* → BHF* + H*", "face": "Mo(110)", "about": "Part of a network of reactions for the thermal atomic layer deposition of Mo on itself. The slab was cut from the crystal at rev-vdW-DF2's lattice (a = 3.149 Å), and is 6.7 Å thick, with its lowest 50% of atoms held. In rev-vdW-DF2's tests of this slab with Cl, CO and an adatom, a finer k-mesh than the energies' moved an energy of adsorption by up to 0.03 eV (1.5%), a wider cell (where the site was the same) by 0.02 eV (0.8%), and more held layers by 0.02 eV (0.9%), where the percentages are of those energies' mean size. ", "method": "Plane-wave PAW DFT in our DFT code. rev-vdW-DF2 made the structures and vibrations, from starts that learned potentials proposed, and r²SCAN+rVV10, optB88-vdW and RPBE are single points on those structures. optB88-vdW is close kin to rev-vdW-DF2, so their agreement shows little, and RPBE has no dispersion, so it binds large fragments too weakly. A star marks what is adsorbed. Each fragment is alone in its cell on a clean face, where a film that grows is crowded and rough. Energies are electronic, with no zero-point energy unless they say so. The slab is Mo64, with its lowest 32 atoms held, in a cell of 1.12 nm² by 22.5 Å, with a dipole correction. Its k-mesh is 2×2 shifted for structures and 3×3 for energies, which are extrapolated from a Gaussian smearing of 0.2 eV. Each energy had a search for lower electronic states. rev-vdW-DF2's also tested for a magnet, and the other methods have spin only where it found one. Wavenumbers are with the slab held still, so by the reduced mass the stretch of a bond to one of its atoms is too low, by up to about half where that atom is much the lighter. Reactants and products are each at their lowest found, and apart, from runs that aren't among those timed here. Free molecules and solids were relaxed in rev-vdW-DF2 too, in cells and meshes of their own, and each method has one cutoff for them and the slab. Atoms count as bonded within 1.22 times the sum of their covalent radii plus 0.1 Å, and hollows of different stacking aren't told apart.", "search": "The learned potential PET-MAD began 18 scans and 40 guesses with the bonds half made, and refined the lowest, which it also tried at 24 other places. Another learned potential climbed from 32 copies of the lowest tops. DFT tried 2 of the lowest paths, and a lower one may exist. Moves between sites and conformers are taken to be faster than the step. One calculator jumped between all these structures, which is the likely cause of any warning on its trajectory's energy.", "known_errors": ["Against 15 barriers of small molecules on Ru, Rh, Ir and NiAl, derived from measurements (three are those of functionals that match molecular beams, one of them RPBE), the mean absolute error was 0.41 eV (46% of the mean size) in rev-vdW-DF2, 0.50 (55%) in r²SCAN+rVV10, 0.35 (39%) in optB88-vdW and 0.16 (18%) in RPBE. On average rev-vdW-DF2 put the 7 from the gas 0.56 eV (77%) too low, the 5 splittings on the surface 0.29 eV (31%) too low and the 3 recombinations 0.28 eV (22%) too high. In rev-vdW-DF2, 29 differences between them of over 0.2 eV (0.87 on average) were 58% off, and 86% had the right sign. So rev-vdW-DF2 missed our pass mark (0.2 eV and 25%, with differences under 50% off and 85% right in sign). RPBE met it. Trends between faces are barely tested. No measured case had a halogen, a precursor or a large ligand, or was on Mo or a silicide.", "A random 162 steps were searched again on PET-MAD alone, about three times as hard and from another seed. In rev-vdW-DF2 its top was over 0.1 eV lower (about 14% of a typical barrier) in 24, and that much higher in 11. Only 10 of the lower ones were converged saddles that lead to the products, and those were at most 0.5 eV lower.", "As a test of the program alone, VASP made r²SCAN+rVV10 single points on the same structures for 1099 steps of smaller fragments without spin. Its barriers differed from our DFT code's by a mean 0.004 eV (0.6% of their mean size), and by at most 0.03."], "outcome": "The top is a saddle that was converged on DFT's forces, with a negative curvature along its mode. DFT relaxations from its two sides gave the structures before and after it. Those could stop at 0.05 eV/Å, so either may be a shelf and no true minimum.", "top_above_the_reactants_eV": {"rev-vdW-DF2": 0.03, "r²SCAN+rVV10": 0.01, "optB88-vdW": 0.08, "RPBE": -0.05, "range": "0.13 eV, of values near zero (0.07 eV without RPBE)"}, "top_above_the_free_molecule_eV": {"rev-vdW-DF2": -2.02, "r²SCAN+rVV10": -2.28, "optB88-vdW": -1.86, "RPBE": -1.53, "range": "0.75 eV, 39% of their mean size (0.42 eV without RPBE)", "signs": "agree"}, "reaction_energy_eV": {"rev-vdW-DF2": -0.31, "r²SCAN+rVV10": -0.35, "optB88-vdW": -0.27, "RPBE": -0.38, "range": "0.11 eV, 34% of their mean size (0.08 eV without RPBE)", "signs": "agree"}, "rates": {"about": "By transition-state theory, at kT/h over the highest in free energy of the top and the two sides, with no tunnelling, diffusion or count of equivalent paths. Where two fragments meet, a constant is per site, and is to be multiplied by both coverages. The adsorbate's atoms vibrate harmonically on a rigid slab, with imaginary modes and those under 50 cm⁻¹ raised to that, which understates the entropy of what is loosely bound.", "°C": [200, 300, 400], "forward": "In every method its free energy only falls, so it's at the theory's ceiling of kT/h, about 1e13 per s.", "backward": {"rev-vdW-DF2_zero_point_change_to_the_top_eV": -0.02, "rev-vdW-DF2_prefactor_over_the_top_at_300_°C_per_s": "3.3e+12", "log10_rate_constant_per_s": {"rev-vdW-DF2": [8.3, 9.1, 9.6], "r²SCAN+rVV10": [7.8, 8.7, 9.3], "optB88-vdW": [8.7, 9.4, 9.9], "RPBE": [7.5, 8.4, 9.1], "range": [1.2, 1.0, 0.8], "range_without_RPBE": [0.9, 0.7, 0.6]}}, "from_the_gas": {"about": "Of an ideal gas that is trapped at every collision, and then either leaves or takes this step, on 15 sites a nm².", "collisions_per_site_and_s_at_10_Pa": [14000.0, 13000.0, 12000.0], "log10_chance_per_collision": {"rev-vdW-DF2": [0.0, 0.0, 0.0], "r²SCAN+rVV10": [0.0, 0.0, 0.0], "optB88-vdW": [0.0, 0.0, 0.0], "RPBE": [0.0, 0.0, 0.0], "range": [0.0, 0.0, 0.0], "range_without_RPBE": [0.0, 0.0, 0.0]}}}, "in_rev-vdW-DF2": {"apart": {"BH2F*": "B to 3 Mo; H to 1 Mo (×2); F to 1 Mo", "BHF*": "B to 4 Mo; H to 1 Mo", "H*": "H to 3 Mo"}, "along_the_path": {"before": {"eV_against_the_top_on_the_structures_mesh": -0.01, "parting_B1–H3_Å": 1.37, "bonded": "B to 3 Mo; H to 1 Mo (×2)"}, "top": {"eV_against_the_top_on_the_structures_mesh": 0.0, "parting_B1–H3_Å": 1.64, "bonded": "B to 3 Mo; H to 1 Mo; H to 2 Mo"}, "after": {"eV_against_the_top_on_the_structures_mesh": -0.28, "parting_B1–H3_Å": 2.71, "bonded": "B to 3 Mo; H to 1 Mo; H to 3 Mo"}}, "at_the_top": {"bonds_to_the_slab_Å": {"B1–Mo(s)": [2.28, 2.35, 2.59], "H2–Mo(s)": [1.84], "H3–Mo(s)": [1.87, 2.11]}, "own_bonds_Å": {"B1–H2": 1.37, "B1–F4": 1.35}, "bader_charge_e": -0.82, "bader_charges_e": {"B1": 0.88, "H2": -0.47, "H3": -0.39, "F4": -0.84}, "work_function_eV": {"clean": 4.84, "with_it": 5.05}, "d_band_centre_of_the_bonded_atoms_when_clean_eV": -0.21, "largest_move_of_a_slab_atom_Å": 0.08, "wavenumbers_cm-1": "251i 92 140 237 340 457 567 820 1153 1402 1434 1606", "structure_Å": "B1 0.00 0.00 1.72; H2 -1.25 -0.55 1.75; H3 -0.42 1.56 1.46; F4 0.40 0.02 3.01; Mo(s) -1.03 -1.13 0.02; Mo(s) 1.67 -1.09 0.07; Mo(s) 0.78 1.45 0.04; Mo(s) -1.98 1.53 0.05"}}, "notes": ["No barrier was sought between the gas and its adsorbed state.", "In RPBE the top lies below the reactants or the products, so the barrier is only the rise to the higher of those."], "run_times": ["a search for a fragment's poses with the learned potential PET-MAD (68 atoms): 134 s on 16 vCPUs (Intel Xeon).", "a search for a step's saddles with the learned potential PET-MAD (68 atoms): 637 s on 16 vCPUs (AMD EPYC).", "rev-vdW-DF2 search for a saddle and its ends in our DFT code, with the learned potential PET-MAD choosing the steps, 2 runs (68 atoms): 240 to 475 s each on 16 vCPUs (AMD EPYC).", "rev-vdW-DF2 relaxation of a slab in our DFT code (64 atoms): 29 s on 16 vCPUs (AMD EPYC).", "rev-vdW-DF2 single point on a slab in our DFT code, with a search for lower electronic states, 3 runs (64 to 68 atoms): 19 to 519 s each on 16 vCPUs (AMD EPYC, Intel Xeon).", "r²SCAN+rVV10 single point on a slab in our DFT code, with a search for lower electronic states, 2 runs (64 to 68 atoms): 123 to 215 s each on 16 vCPUs (AMD EPYC).", "optB88-vdW single point on a slab in our DFT code, with a search for lower electronic states, 2 runs (64 to 68 atoms): 37 to 48 s each on 16 vCPUs (AMD EPYC).", "RPBE single point on a slab in our DFT code, with a search for lower electronic states, 2 runs (64 to 68 atoms): 32 to 59 s each on 16 vCPUs (AMD EPYC).", "searches for saddles and their ends with a learned potential, and not DFT (68 atoms): 22 s on one shared H100.", "rev-vdW-DF2 force constants of an adsorbate by finite differences in our DFT code (68 atoms): 626 s on 16 vCPUs (Intel Xeon)."]}